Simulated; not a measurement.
{"formula": "Nb2O5", "space_group": "C2/c", "property": "surface energy and band edges", "of": {"face": "(1 0 0)", "termination": "O, with Nb at 0.81 Å beneath it as cut"}, "method": {"name": "r²SCAN on a slab, with HSE06 for the band edges that are marked so", "program": "dft", "known_error": "In our tests on ten faces, ionisation energies were on average 0.4 eV off in HSE06 and 0.8 in r²SCAN, and up to 1.1 and 1.7 too low (MgO), and seven faces' affinities 0.3 and 0.4 eV off on average, and up to 0.9 and 1.2; the surface energy is untested."}, "notes": ["The band edges are the crystal's own, and leave out the face's states in the gap.", "The cut breaks 14.7 Nb–O (2.13 Å) bonds per nm², for the two new faces together.", "The slab is bare and stoichiometric. A learned potential (PET-OMat) chose its cut and starting positions, from which r²SCAN relaxed it, with its middle held. A reconstruction may have been missed.", "The remaining notes are on the crystal's structure and ground state.", "In a wide-gap oxide of Ti, V, Nb, Ta, Mo or W, the gap in r²SCAN is typically 0 to 15% below the measured edge of absorption, by our tests."], "values": {"surface_energy_J_per_m2": 0.94, "ionisation_energy_eV": 7.92, "electron_affinity_eV": 4.87, "ionisation_energy_hse06_eV": 8.72, "electron_affinity_hse06_eV": 4.64, "gap_at_face_eV": 1.68, "filled_surface_states_above_valence_top_eV": 1.38, "tensile_surface_stress_averaged_over_directions_N_per_m": 1.1, "outer_atoms_move_out_from_slab_middle_A": {"O": 0.04}}, "measured": ["Measured on Nb2O5 (phase not stated): electron affinity 4.33 eV.", "Measured on Nb2O5 (phase not stated): ionisation energy 7.79 eV."], "structure": {"cell": {"a": 12.795, "b": 4.893, "c": 5.578, "beta": 104.56}, "sites": [["Nb", "8f", 0.1403, 0.2423, 0.251], ["O", "4e", 0, 0.1057, 0.25], ["O", "8f", 0.1099, 0.4453, 0.9733], ["O", "8f", 0.2055, 0.07, 0.628]], "relaxed_in": "r²SCAN", "starting_structure": "a measured one from the Crystallography Open Database", "slab": {"atoms": 42, "thickness_A": 18.6, "surface_cell": {"a": 4.89, "b": 5.58, "gamma": 90.0}}}, "ground_state": {"method": "r²SCAN", "program": "dft", "energy_above_hull_meV_per_atom": 0, "magnetic_order": "none"}, "run_times": {"this_property": ["The learned potential PET-OMat, first guess at the structure, which DFT may not use (14 atoms): 16 s on 4 vCPUs (AMD EPYC).", "The learned potential PET-OMat, screening and relaxations of candidate slabs, 3 runs (at most 128 atoms): from 88 s (1 face) to 10 min (16 faces) on 16 vCPUs, summing to 13 min.", "r²SCAN relaxation in a fixed cell, 6 runs (cell with vacuum): from 25 s (28 atoms, 12 k-points, 6 steps) to 5.5 min (84 atoms, 9 k-points, 7 steps) on 16 vCPUs, summing to 11 min.", "r²SCAN single point, 6 runs (cell with vacuum): from 7 s (28 atoms, 15 k-points) to 46 s (84 atoms, 9 k-points) on 16 vCPUs (AMD EPYC), summing to 2.0 min.", "r²SCAN single point, 6 runs: from 9 s (14 atoms, 72 k-points) to 24 s (28 atoms, 20 k-points, cell with vacuum) on 4 vCPUs (AMD EPYC), summing to 76 s.", "r²SCAN single point with band energies, 3 runs (cell with vacuum): from 27 s (42 atoms, 20 k-points, bands at 28 k-points) to 2.0 min (84 atoms, 9 k-points, bands at 20 k-points) on 16 vCPUs (AMD EPYC), summing to 3.0 min.", "r²SCAN single point with band energies, 2 runs (14 atoms, bands at 1 k-point): 12 s (36 k-points) and 14 s (48 k-points) on 4 vCPUs (Intel Xeon).", "HSE06 single point with band energies (14 atoms, 36 k-points, bands at 5 k-points): 38 s on 16 vCPUs (Intel Xeon).", "HSE06 single point, 3 runs (cell with vacuum): from 58 s (28 atoms, 9 k-points) to 10 min (56 atoms, 4 k-points) on 16 vCPUs, summing to 14 min.", "Together these used 12 vCPU-hours.", "These runs were for 3 cuts of its faces together."]}}